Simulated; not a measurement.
{"formula": "Sr8Ga7", "space_group": "P2_13", "property": "magnetic moments under pressure", "method": {"name": "r²SCAN, from cells of slightly less and more volume with the shape and atoms relaxed, at 0 K", "program": "dft", "known_error": "In our tests of r²SCAN on three strongly magnetic metals, the net moment's fall with pressure was within 12% of the measured one in two of them, but three times too small in YFe₂, and in 29 crystals whose d ln m/d ln V was 1 or more, another meta-GGA found no magnetic order in half, and typically differed by a factor of two in the rest."}, "caution": "The crystal's structure or ground state is in some doubt; see the notes after the results.", "values": {"log_moment_slope_with_log_volume": -0.01, "hydrostatic_bulk_modulus_GPa": 31.2}, "structure": {"cell": {"a": 12.441}, "sites": [["Sr", "4a", 0.0639, 0.0639, 0.0639], ["Sr", "4a", 0.4374, 0.4374, 0.4374], ["Sr", "12b", 0.0449, 0.7714, 0.6884], ["Sr", "12b", 0.0484, 0.7547, 0.1929], ["Ga", "4a", 0.8165, 0.8165, 0.8165], ["Ga", "12b", -0.0001, 0.3299, 0.0622], ["Ga", "12b", 0.0056, 0.3244, 0.5568]], "relaxed_in": "r²SCAN", "starting_structure": "a measured one from the Crystallography Open Database"}, "ground_state": {"method": "r²SCAN", "program": "dft", "energy_above_hull_meV_per_atom": 0, "magnetic_order": "ferromagnetic", "kind_of_order_is_decided_in_this_method": false}, "notes_on_the_results": {"notes": ["With 2% less and more volume (steps of 0.02 in ln V), and the shape and atoms relaxed, in the same magnetic order, the pressure changes by +0.65 and −0.60 GPa, which is a bulk modulus of 31.2 GPa.", "The integral of the spin density's size, which is 0.20 μB per atom, changes by +0.01% when squeezed and by −0.05% when stretched, so d ln m/d ln V is −0.01. The net moment changes by +0.004 and −0.006 μB per formula unit.", "The remaining notes are on the crystal's structure and ground state.", "The magnetic order is undecided, since a rougher run with opposed spins, which are slight within the atomic spheres, ended near or below parallel spins and wasn't followed up. DFT often gives a metal weak moments that the real one lacks, so this one's may not be real."]}, "run_times": {"this_property": ["r²SCAN relaxation in a fixed cell, 3 runs (60 atoms, 54 k-points, spin-polarised): from 3.2 min (1 step) to 9.6 min (4 steps) on 16 vCPUs (AMD EPYC), summing to 19 min."]}}